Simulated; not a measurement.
{"formula": "SiC", "crystal": "4H-SiC", "space_group": "P6_3mc", "property": "how much a point defect lowers the lattice thermal conductivity", "of": {"defect": "Mn on C's site", "site": "2a (0, 0, 0.1874)", "charge": 2, "unpaired_electrons": 3, "guest's_distance_from_that_site_in_r²SCAN_Å": 1.43, "masses_amu": {"Mn": 54.9, "C": 12.0}, "1e20_per_cm3_as_percent_of_the_atoms": 0.1}, "series": ["Defects on C's site in 4H-SiC, at a charge of +2, as scatterers of heat", "Mn on C's site in 4H-SiC, at each charge, as a scatterer of heat", "Mn on C's site in different crystals, at a charge of +2, as a scatterer of heat"], "method": {"programs": "VASP 6.6.1 for the forces, phono3py 4.13 for three-phonon scattering and the Boltzmann equation, FourPhonon 1.3 for four-phonon scattering, and our own scripts for the sum over the three lowest branches, isotope scattering (by Tamura's formula), relaxations, force constants and T-matrix", "steps": ["The defect's spin and starting structure were taken from a separate search of ours in VASP, among several structures. By that search's energies in r²SCAN, set against HSE06's band edges, this is its stable charge for Fermi levels from 0 to 1.35 eV above the valence-band top, in a gap of 3.14 eV.", "It was relaxed in r²SCAN in supercells of 72 and 256 sites, and from r²SCAN's structure in HSE06 and in PBEsol in 72, each at that method's own lattice constants, in a uniform background charge, with its spin held. Since one k-point can distort a defect in the small supercell, r²SCAN relaxed it there with 3 symmetric ones, and the force that one alone then leaves was taken out of the other two methods' relaxations. Its distances and stretching constants are given for the large supercell in r²SCAN, and for the small one in the other two. ", "In each of those, force constants were calculated for the guest and its first neighbours, and for any far-moved or spin-bearing atoms and their neighbours, by moves of ±0.02 Å, with symmetry used for equivalent atoms. In r²SCAN's small supercell that was done for the nearest 21 atoms, out to about the second neighbours, and every method takes the outer ones' part from there. HSE06 and PBEsol take the change from the small supercell to the large one from r²SCAN. Further out, to about 8 Å, the change in the force constants comes from the defect's strain and the pure crystal's third-order constants.", "Each phonon's rate of scattering is the T-matrix's, which holds to all orders for one defect in an endless crystal (after Mingo and others, 2010). It's averaged over the defect's orientations, multiplied by the concentration, and added to the phonon's other rates. A rate that is given for a frequency is a weighted mean over the phonons within about 12% of it, each scaled to it as the fourth power (or within about 20% and as the square, for the pure crystal's). So near a sharp resonance it can be far from the rate at that very frequency. Mass and bonds interfere, so their separate parts don't add up to the whole. A resonance here is a frequency at which one scattering channel's phase shift rises through an odd multiple of π/2, where that channel scatters as strongly as it can. It may be sharp or very broad, and is counted only if the shift goes on by at least 0.1π before it falls back. The shifts are found with the crystal's spectrum smoothed over about 0.2% of its highest frequency, so a resonance that needs a sharper feature of that spectrum, such as a flat band's edge, isn't counted. In 200 tests on coarser grids of frequencies and wavevectors, 96% gave the same result within 3%. In the others the lowest resonance moved by up to 60%, or was found on only one grid.", "The pure crystal was relaxed in each method, at 0 K and with no thermal expansion. HSE06's was relaxed in r²SCAN with the hybrid's change in the forces and stress added, as found in a supercell of 72 atoms.", "Its harmonic force constants come from moving each atom by ±0.02 Å, in r²SCAN in a supercell of 256 atoms. HSE06's and PBEsol's are those, plus the method's own difference from r²SCAN in 72 atoms. Each supercell has one k-point, away from Γ, and a cutoff of 420 eV. The dipoles' long-range part has VASP's Born charges in PBEsol, and the electronic permittivity in r²SCAN from our DFT code. It's multiplied by 1.02 in HSE06 and 0.92 in PBEsol, as fitted to their distant force constants.", "Its third- and fourth-order constants were fitted to the forces in small, randomly shaken supercells, in r²SCAN and in PBEsol. HSE06 has no fit of its own. It takes r²SCAN's, with the third order multiplied by 1.03, the ratio of the two methods' cubic forces in one shaken supercell.", "The conductivity is the lattice's alone, with three-phonon, four-phonon and natural isotope scattering, and is a mean over directions unless one is named. Relaxation times were summed over a mesh of 3,703 wavevectors, except in the three lowest branches, which our own script summed over 6,000 distinct ones that crowd towards Γ. There the three- and four-phonon rates are interpolated, with the three-phonon ones near Γ calculated on meshes two and four times as fine. For longer waves than were calculated, both are taken to fall as the square of the frequency. What the full solution of the Boltzmann equation adds to the relaxation times' result was taken from a mesh of 1,125 wavevectors, and the tunnelling between branches was added."], "known_error": "This method missed our pass mark against measurements at 300 K. For 11 impurities that give few free carriers, r²SCAN's added thermal resistivity is typically off by a factor of 1.6, either way, where the mark was 1.5. The worst three are off by 2.5 to 3, and the conductivity itself typically by 22%. Of 21 pairs of their samples that differ clearly, 15 are in the right order. A twelfth impurity gave no result. It's much worse for dopants that give free carriers. For five in Si, 3C-SiC and GaN, the measured added resistivity is typically four times r²SCAN's, and can be far more, probably because the carriers' own scattering is left out. So these values aren't those of a crystal with that many free carriers. The change in the force constants is cut off beyond the nearest atoms, in every method alike. Against r²SCAN's own forces for a frozen sound wave, on ten dopants, that put the bonds' part of the scattering off by about 10% in the middle of the acoustic band, and by a typical factor of 1.5 (2.7 at worst) at the lowest frequencies tested, either way. Against published calculations of 12 defects, r²SCAN's added resistivity is within 40% for nine. For three shallow dopants it's about two to four times smaller than theirs, which we haven't explained."}, "results": {"r²SCAN": {"mean_conductivity_at_300_K_without_free_carriers_W_per_m_K": {"pure": 412, "1e17 per cm³": 409, "1e18 per cm³": 386, "1e19 per cm³": 284, "1e20 per cm³": 134, "1e21 per cm³": 47.5}, "defects_per_cm3_that_lower_it_by": {"a tenth": 1.8e+18, "half": 3.1e+19}, "with_1e20_defects_per_cm3": {"fall_at_300_K_percent": 68, "added_thermal_resistivity_at_300_K_m_K_per_kW": 5.1, "conductivity_at_300_K_with_part_of_the_scattering_W_per_m_K": {"the change of mass alone": 226, "the change of the bonds alone": 157}, "other_conductivities_W_per_m_K": {"across c, at 300 K": {"pure": 438, "with_defects": 134}, "along c, at 300 K": {"pure": 360, "with_defects": 132}, "at 200 K": {"pure": 898, "with_defects": 218}, "at 400 K": {"pure": 260, "with_defects": 101}, "at 600 K": {"pure": 150, "with_defects": 71.9}, "with boundaries that limit free paths to 20 nm, at 300 K": {"pure": 32.1, "with_defects": 21.3}, "with boundaries that limit free paths to 100 nm, at 300 K": {"pure": 93.8, "with_defects": 39.1}, "with boundaries that limit free paths to 1000 nm, at 300 K": {"pure": 233, "with_defects": 62.1}}, "below_which_half_of_the_heat_is_carried_by_relaxation_times_at_300_K": {"frequency_THz": {"pure": 5.1}, "free_path_nm": {"pure": 700}}, "mean_scattering_rates_of_phonons_at_300_K_per_ns": {"2 THz": {"by_the_defects": 0.85, "by_their_mass_alone": 0.18, "by_their_bonds_alone": 0.53, "in_the_pure_crystal": 1.9}, "3 THz": {"by_the_defects": 9.8, "by_their_mass_alone": 1.1, "by_their_bonds_alone": 3.9, "in_the_pure_crystal": 6.6}, "4 THz": {"by_the_defects": 250, "by_their_mass_alone": 4.5, "by_their_bonds_alone": 28, "in_the_pure_crystal": 6.6}, "6 THz": {"by_the_defects": 200, "by_their_mass_alone": 56, "by_their_bonds_alone": 110, "in_the_pure_crystal": 22}, "8 THz": {"by_the_defects": 220, "by_their_mass_alone": 120, "by_their_bonds_alone": 180, "in_the_pure_crystal": 30}, "12 THz": {"by_the_defects": 170, "by_their_mass_alone": 49, "by_their_bonds_alone": 160, "in_the_pure_crystal": 100}}}, "lowest_resonance": {"frequency_THz": 4.0}, "the_guest's_neighbours": [{"to": "1 C", "distance_Å": 2.09, "stretching_constant_eV_per_Å2": 6.5}, {"to": "2 C", "distance_Å": 2.1, "stretching_constant_eV_per_Å2": 6.1}, {"to": "3 Si", "distance_Å": 2.2, "stretching_constant_eV_per_Å2": 12.4}, {"to": "1 Si", "distance_Å": 3.32, "stretching_constant_eV_per_Å2": -1.2}], "C's_neighbours_in_the_pure_crystal": [{"to": "4 Si", "distance_Å": 1.89, "stretching_constant_eV_per_Å2": 10.1}], "principal_stiffnesses_against_moving_that_atom_alone_eV_per_Å2": {"Mn": [14.0, 24.6, 24.6], "C in the pure crystal": [25.3, 25.3, 25.5]}}, "HSE06": {"mean_conductivity_at_300_K_without_free_carriers_W_per_m_K": {"pure": 454, "1e17 per cm³": 450, "1e18 per cm³": 422, "1e19 per cm³": 302, "1e20 per cm³": 141, "1e21 per cm³": 50.5}, "defects_per_cm3_that_lower_it_by": {"a tenth": 1.5e+18, "half": 2.7e+19}, "with_1e20_defects_per_cm3": {"fall_at_300_K_percent": 69, "added_thermal_resistivity_at_300_K_m_K_per_kW": 4.9, "conductivity_at_300_K_with_part_of_the_scattering_W_per_m_K": {"the change of mass alone": 241, "the change of the bonds alone": 167}, "other_conductivities_W_per_m_K": {"across c, at 300 K": {"pure": 482, "with_defects": 142}, "along c, at 300 K": {"pure": 396, "with_defects": 140}, "at 200 K": {"pure": 973, "with_defects": 229}, "at 400 K": {"pure": 287, "with_defects": 107}, "at 600 K": {"pure": 165, "with_defects": 75.9}, "with boundaries that limit free paths to 20 nm, at 300 K": {"pure": 33.0, "with_defects": 21.8}, "with boundaries that limit free paths to 100 nm, at 300 K": {"pure": 98.2, "with_defects": 39.9}, "with boundaries that limit free paths to 1000 nm, at 300 K": {"pure": 251, "with_defects": 63.7}}, "below_which_half_of_the_heat_is_carried_by_relaxation_times_at_300_K": {"frequency_THz": {"pure": 5.1}, "free_path_nm": {"pure": 820}}, "mean_scattering_rates_of_phonons_at_300_K_per_ns": {"2 THz": {"by_the_defects": 0.78, "by_their_mass_alone": 0.18, "by_their_bonds_alone": 0.49, "in_the_pure_crystal": 1.8}, "3 THz": {"by_the_defects": 8.2, "by_their_mass_alone": 1.1, "by_their_bonds_alone": 3.5, "in_the_pure_crystal": 6.0}, "4 THz": {"by_the_defects": 210, "by_their_mass_alone": 4.5, "by_their_bonds_alone": 24, "in_the_pure_crystal": 5.9}, "6 THz": {"by_the_defects": 230, "by_their_mass_alone": 57, "by_their_bonds_alone": 120, "in_the_pure_crystal": 20}, "8 THz": {"by_the_defects": 220, "by_their_mass_alone": 120, "by_their_bonds_alone": 190, "in_the_pure_crystal": 30}, "12 THz": {"by_the_defects": 170, "by_their_mass_alone": 48, "by_their_bonds_alone": 160, "in_the_pure_crystal": 91}}}, "lowest_resonance": {"frequency_THz": 4.1}, "the_guest's_neighbours": [{"to": "1 C", "distance_Å": 2.08, "stretching_constant_eV_per_Å2": 7.0}, {"to": "2 C", "distance_Å": 2.1, "stretching_constant_eV_per_Å2": 6.2}, {"to": "3 Si", "distance_Å": 2.2, "stretching_constant_eV_per_Å2": 12.5}, {"to": "1 Si", "distance_Å": 3.3, "stretching_constant_eV_per_Å2": -0.9}], "C's_neighbours_in_the_pure_crystal": [{"to": "4 Si", "distance_Å": 1.88, "stretching_constant_eV_per_Å2": 10.6}], "principal_stiffnesses_against_moving_that_atom_alone_eV_per_Å2": {"Mn": [14.6, 24.2, 24.3], "C in the pure crystal": [26.1, 26.1, 26.2]}}, "PBEsol": {"mean_conductivity_at_300_K_without_free_carriers_W_per_m_K": {"pure": 415, "1e17 per cm³": 411, "1e18 per cm³": 387, "1e19 per cm³": 278, "1e20 per cm³": 121, "1e21 per cm³": 40.6}, "defects_per_cm3_that_lower_it_by": {"a tenth": 1.6e+18, "half": 2.6e+19}, "with_1e20_defects_per_cm3": {"fall_at_300_K_percent": 71, "added_thermal_resistivity_at_300_K_m_K_per_kW": 5.9, "conductivity_at_300_K_with_part_of_the_scattering_W_per_m_K": {"the change of mass alone": 222, "the change of the bonds alone": 137}, "other_conductivities_W_per_m_K": {"across c, at 300 K": {"pure": 440, "with_defects": 121}, "along c, at 300 K": {"pure": 363, "with_defects": 120}, "at 200 K": {"pure": 888, "with_defects": 185}, "at 400 K": {"pure": 262, "with_defects": 93.6}, "at 600 K": {"pure": 151, "with_defects": 68.5}, "with boundaries that limit free paths to 20 nm, at 300 K": {"pure": 31.6, "with_defects": 20.9}, "with boundaries that limit free paths to 100 nm, at 300 K": {"pure": 92.0, "with_defects": 38.0}, "with boundaries that limit free paths to 1000 nm, at 300 K": {"pure": 230, "with_defects": 58.9}}, "below_which_half_of_the_heat_is_carried_by_relaxation_times_at_300_K": {"frequency_THz": {"pure": 4.9}, "free_path_nm": {"pure": 850}}, "mean_scattering_rates_of_phonons_at_300_K_per_ns": {"2 THz": {"by_the_defects": 1.6, "by_their_mass_alone": 0.21, "by_their_bonds_alone": 0.99, "in_the_pure_crystal": 2.2}, "3 THz": {"by_the_defects": 44, "by_their_mass_alone": 1.3, "by_their_bonds_alone": 9.7, "in_the_pure_crystal": 6.0}, "4 THz": {"by_the_defects": 110, "by_their_mass_alone": 5.5, "by_their_bonds_alone": 130, "in_the_pure_crystal": 5.8}, "6 THz": {"by_the_defects": 190, "by_their_mass_alone": 76, "by_their_bonds_alone": 110, "in_the_pure_crystal": 23}, "8 THz": {"by_the_defects": 200, "by_their_mass_alone": 92, "by_their_bonds_alone": 170, "in_the_pure_crystal": 35}, "12 THz": {"by_the_defects": 180, "by_their_mass_alone": 46, "by_their_bonds_alone": 160, "in_the_pure_crystal": 100}}}, "lowest_resonance": {"frequency_THz": 3.5}, "the_guest's_neighbours": [{"to": "1 C", "distance_Å": 2.04, "stretching_constant_eV_per_Å2": 7.7}, {"to": "2 C", "distance_Å": 2.04, "stretching_constant_eV_per_Å2": 7.2}, {"to": "3 Si", "distance_Å": 2.21, "stretching_constant_eV_per_Å2": 11.3}, {"to": "3 Si", "distance_Å": 2.48, "stretching_constant_eV_per_Å2": 4.2}, {"to": "1 Si", "distance_Å": 3.46, "stretching_constant_eV_per_Å2": -1.1}], "C's_neighbours_in_the_pure_crystal": [{"to": "4 Si", "distance_Å": 1.89, "stretching_constant_eV_per_Å2": 10.2}], "principal_stiffnesses_against_moving_that_atom_alone_eV_per_Å2": {"Mn": [14.0, 24.1, 24.5], "C in the pure crystal": [24.3, 24.3, 24.3]}}}, "agreement": "At 300 K, 1e20 of these defects per cm³ lower the mean conductivity by 68% in r²SCAN, 69% in HSE06 and 71% in PBEsol. So the methods roughly agree on the added resistivity, whose largest value is 1.21 times the smallest. Beside that of the C that it replaces, the guest's mean stiffness is 17% lower in r²SCAN, 20% lower in HSE06 and 14% lower in PBEsol. In every method the change of the bonds alone scatters more than that of mass. The lowest resonance is at 4.0 THz in r²SCAN, 4.1 THz in HSE06 and 3.5 THz in PBEsol.", "structure": {"host": {"cell_in_Å": {"r²SCAN": {"a": 3.076, "c": 10.071}, "HSE06": {"a": 3.069, "c": 10.048}, "PBEsol": {"a": 3.079, "c": 10.08}}, "sites_in_r²SCAN": [["Si", "2a", 0.0, 0.0, 0.0], ["Si", "2b", 0.3333, 0.6667, 0.25], ["C", "2a", 0.0, 0.0, 0.1874], ["C", "2b", 0.3333, 0.6667, 0.4381]], "starting_structure": "a calculated one from the Alexandria database"}, "the_guest's_place_in_r²SCAN_as_fractions_of_the_cell": [0.748, 0.252, 0.14], "nearby_atoms_in_r²SCAN_in_Å_from_the_guest_with_x_along_a_and_y_in_the_plane_of_a_and_b": [["Mn", 0.0, 0.0, 0.0], ["C", -0.38, 0.22, -2.05], ["C", -0.38, 2.01, 0.48], ["C", -1.93, -0.67, 0.48], ["Si", 1.27, 1.29, 1.25], ["Si", -0.48, -1.74, 1.25], ["Si", 1.27, -0.74, -1.65], ["Si", -0.37, 2.06, -1.47], ["Si", -1.97, -0.71, -1.47], ["Si", -1.97, 1.14, 1.17], ["Si", 2.71, -1.57, 1.11]]}, "notes": {"on all the methods": ["These values are for this defect alone, spread at random, with no clusters or precipitates. The higher concentrations may be far more than the crystal can dissolve.", "A charged defect comes with free carriers or with other defects that balance its charge, and their own scattering is left out, as is any heat that carriers conduct. For a shallow dopant, the free carriers can scatter more than the dopant does.", "The charge's pull on the ions is included only within the supercell. In 16 tests in r²SCAN, carrying it on to 11 Å by Coulomb's law typically raised the added resistivity by about 10% (from −4 to +21%), so it's probably a little low here, unless other charges screen that pull. The rates at the lowest frequencies typically rose by half, and at most nearly threefold, while some others fell. In 56 more tests it moved the lowest resonance by over 10% in about a tenth, and at most by a factor of two.", "Scattering by the defect's spin, or by its hopping between equivalent distortions, is left out.", "In r²SCAN the guest has moved 1.4 Å off the site of the C that it replaces, so it isn't a plain substitution, and is more like an interstitial beside a vacancy.", "Spin–orbit coupling is left out.", "In r²SCAN, the added resistivity at 1e20 per cm³ changes by 3.8% without the finest mesh of wavevectors, by relaxation times, and by under 0.1% if the second neighbours' own force constants come from the strain alone.", "In the small supercell, one k-point leaves a force of up to 0.16 eV/Å in r²SCAN on the structure that was relaxed with several. So the defect feels its periodic images strongly there, and the other methods' differences from r²SCAN are less sure.", "The pure crystal's own force constants and scattering rates were calculated once beforehand, in 392 core-hours, which the runs below leave out.", "VASP prints its BRMIX warning once in a charged cell's first, rough run, since that starts from neutral atoms' density. That one is harmless."]}, "run_times": ["r²SCAN relaxation in VASP, 2 runs (72 to 256 atoms): 1,345 to 4,960 s each on 32 vCPUs (AMD EPYC, Intel Xeon).", "r²SCAN relaxation in VASP (72 atoms): 494 s on 16 vCPUs (AMD EPYC).", "r²SCAN force constants in VASP, 3 runs (72 atoms): 1,878 to 2,058 s each on 16 vCPUs (AMD EPYC).", "the change in the force constants, and the supercell's stability, 4 runs: 1 to 2 s each on 4 vCPUs (AMD EPYC, Intel Xeon).", "r²SCAN force constants in VASP, 6 runs (256 atoms): 3,772 to 9,706 s each on 32 vCPUs (AMD EPYC, Intel Xeon).", "the change in the force constants, matched between the supercells, 3 runs: 1 to 2 s each on 4 vCPUs (Intel Xeon).", "the T-matrix, and the Boltzmann equation in phono3py, 3 runs: 252 to 278 s each on 16 vCPUs (AMD EPYC, Intel Xeon).", "the scattering's phase shifts, for any resonances, 3 runs: 59 to 79 s each on 16 vCPUs (AMD EPYC, Intel Xeon).", "HSE06 relaxation in VASP (72 atoms): 546 s on 16 vCPUs (Intel Xeon).", "HSE06 single point, with the orbitals' phases, in VASP (72 atoms): 335 s on 16 vCPUs (AMD EPYC).", "HSE06 force constants in VASP, 3 runs (72 atoms): 1,681 to 2,652 s each on 16 vCPUs (AMD EPYC, Intel Xeon).", "PBEsol relaxation in VASP (72 atoms): 174 s on 16 vCPUs (Intel Xeon).", "PBEsol force constants in VASP (72 atoms): 1,357 s on 16 vCPUs (AMD EPYC)."]}